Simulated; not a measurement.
{"formula": "Eu", "space_group": "Im-3m", "property": "relaxed structure and ground state", "method": {"name": "optB88-vdW", "program": "VASP 6.6.1", "in_general": "The crystal is relaxed with density functional theory in VASP, a plane-wave PAW code, using optB88-vdW, a nonlocal van der Waals functional, with spin. DFT starts from a learned potential's guess (PET-MAD or PET-OMat) where that lies near the starting structure, and from the starting structure too where the guess goes far. A few collinear magnetic orders are tried wherever a moment survives, and the relaxation keeps the starting symmetry unless such an order lowers it. All this is at 0 K, for perfectly ordered crystals, without zero-point energy, spin–orbit coupling or a Hubbard U. VASP gives the energies, forces and stresses, and our own optimiser moves the atoms and the cell, with the stress corrected for the finite cutoff."}, "notes": ["Eu's 4f electrons are in the valence. Functionals often place such levels poorly, and we haven't tested optB88-vdW on them."], "caution": "Some of these results are doubtful; see the notes after them.", "values": {"volume_Å3_per_atom": 39.24, "density_g_per_cm3": 6.43, "formation_energy_eV_per_atom": 0.0, "band_gap_eV": 0.0, "magnetic_order": "antiferromagnetic", "net_spin_moment_μB_per_formula_unit": 0.0, "largest_atomic_spin_moment_μB": 7.04}, "structure": {"cell": {"a": 4.282}, "sites": [["Eu", "2a", 0, 0, 0]], "relaxed_in": "optB88-vdW", "starting_structure": "a measured one from the Crystallography Open Database", "before_relaxation": {"space_group": "Im-3m", "cell": {"a": 4.551}, "sites": [["Eu", "2a", 0, 0, 0]]}}, "measured": ["Measured at 5 K: a = 4.551 Å (Wyckoff, Crystal Structures, volume 1, 1963; COD 9008534). The relaxed volume is 16.7% smaller."], "notes_on_the_results": {"notes": ["Relaxed Eu: space group Im-3m, 1 atom in the primitive cell, 39.24 Å³ per atom, 6.43 g/cm³", "Neighbours: Eu has 14 Eu (8 at 3.71 and 6 at 4.28 Å).", "Formation energy: 0.000 eV per atom, from bcc Eu (space group Im-3m, antiferromagnetic in optB88-vdW).", "Magnetism: antiferromagnetic, with no net moment. Spins are opposed in 1/4 of the Eu–Eu pairs at 3.71 Å and in 1/3 at 4.28 Å. The spins form (110) layers 3.0 Å apart, two up and two down. The moments within atomic spheres, whose radii are about 0.4 of each atom's shortest bond and so grow with it, are Eu ±7.04 μB.", "This is the lowest state found from six collinear starts. On the structure relaxed from parallel spins, rougher runs with fewer k-points give the states these energies in meV per Eu, by the share of Eu–Eu pairs that are opposed: this order (1/4 at 3.71 Å and 1/3 at 4.29 Å), −14.8; parallel, 0; half at 3.71 Å and 2/3 at 4.29 Å, +6.8; half at 3.71 Å and all at 4.29 Å, +17.4; all at 3.71 Å and none at 4.29 Å, +42. With each relaxed and with the full k-points, this state lies 15.5 meV per Eu below parallel spins. The list leaves out further states, from +17.5 up.", "By our own fit to the orders' energies, the couplings compete. So a non-collinear order, which this search leaves out, may be lower.", "This order strains the crystal by up to 1.1% and shifts atoms by up to 0.02 Å, which is averaged out in the structure above.", "Band gap (optB88-vdW): none, so it is a metal. The density of states at the Fermi level, averaged over about 0.1 eV, is 1.17 per eV per atom."], "on_the_method": {"caveats": ["By our own fit to the orders' energies, the couplings compete. So a non-collinear order, which this search leaves out, may be lower."]}}, "run_times": {"this_calculation": ["The learned potential PET-OMat, first guess at the structure, which DFT may not use (1 atom): 11 s on 4 vCPUs (AMD EPYC).", "VASP, optB88-vdW single point, 10 runs (spin-polarised, light settings): from 17 s (1 atom, 5×5×5 k-mesh) to 3.5 min (4 atoms, 432 k-points) on 16 vCPUs, summing to 13 min.", "The learned potential PET-OMat, finite-difference Hessian to precondition DFT's relaxation, 6 runs: from 8 s to 12 s (both of those: 2 atoms) on 4 vCPUs (AMD EPYC), summing to 58 s.", "VASP, optB88-vdW relaxation, 7 runs (spin-polarised): from 2.1 min (1 atom, 14×14×14 k-mesh, 3 steps) to 29 min (4 atoms, 1,024 k-points, 4 steps) on 16 vCPUs (AMD EPYC), summing to 65 min.", "VASP, optB88-vdW single point with band energies (4 atoms, 1,024 k-points, bands at 146 k-points, spin-polarised): 9.9 min on 16 vCPUs (AMD EPYC).", "Together these used 24 vCPU-hours."]}}